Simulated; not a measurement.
{"formula": "NaBi2OsO6", "space_group": "R3", "property": "refractive index and optical absorption", "method": {"name": "r²SCAN by independent particles, moved to HSE06's gap, without excitons, local fields, phonons or spin–orbit coupling", "program": "dft", "known_error": "We have no test on magnets, and in our tests on 54 other crystals with direct gaps over 1.2 eV, it missed the refractive index measured below the gap by 3% on average."}, "notes": ["Spin–orbit coupling, which is left out, may change the gap and this spectrum.", "The onsets share the error of HSE06's gap. In our one test on a magnet of a 4d or 5d metal HSE06's gap was about 2 eV wider than the measured one, and in 44 magnetic insulators of 3d metals it missed by 0.7 eV on average.", "The remaining notes are on the crystal's structure and ground state.", "With spin–orbit coupling a gap in r²SCAN is usually too narrow, so it needn't be nearer the real one than the gap without.", "The magnetic orders were compared without spin–orbit coupling, which is strong on Os, and can change which is lowest.", "r²SCAN can choose the wrong magnetic order, or give one to a crystal that really has none."], "caution": "Some of these results are doubtful; see the notes after them.", "structure": {"cell": {"a": 5.753, "c": 14.374}, "sites": [["Na", "3a", 0, 0, 0], ["Bi", "3a", 0, 0, 0.2203], ["Bi", "3a", 0, 0, 0.7253], ["Os", "3a", 0, 0, 0.5137], ["O", "9b", 0.0337, 0.7558, 0.6023], ["O", "9b", 0.0791, 0.3419, 0.1119]], "relaxed_in": "r²SCAN", "starting_structure": "a calculated one from the Alexandria database"}, "values": {"refractive_index_at_long_wavelengths": 2.53, "electronic_permittivity": 6.39, "refractive_index_at_589_nm": 2.92, "refractive_index_at_589_nm_by_polarisation": {"across c": 3.0, "along c": 2.74}, "birefringence_at_long_wavelengths": 0.152, "birefringence_at_589_nm": 0.352, "abbe_number": null, "onset_of_direct_absorption_at_1_per_μm_eV": 2.24, "onset_above_band_gap_eV": 0.16, "onset_of_direct_absorption_at_10_per_μm_eV": 2.34, "direct_absorption_at_589_nm_per_μm": 0, "efficiency_of_an_ideal_solar_cell_0.5_μm_thick_by_direct_absorption_percent": 16.0}, "ground_state": {"method": "r²SCAN", "program": "dft", "energy_above_hull_meV_per_atom": 35, "magnetic_order": "antiferromagnetic"}, "notes_on_the_results": {"notes": ["Every transition is moved up by 1.01 eV, which makes the least direct gap 2.21 eV, as in HSE06. The band gap in HSE06 is 2.09 eV, and without phonons nothing is absorbed between the two.", "The transition across r²SCAN's least direct gap is weak: its Kane energy 2|p|²/m is 0.03 eV, as a mean over polarisations (0.04 across c and 0.01 along c). The first transition at that point whose mean Kane energy is 1 eV or more lies 3.02 eV higher.", "The polarisations' onsets lie close together: their spread, from where one reaches 1 per μm to where all do, is 0.07 eV.", "Up to 9 eV, the mean ε₂, smoothed by 0.1 eV, has peaks of 5.8 at 2.7 eV, 4.8 at 3.9 eV, 6.9 at 6.9 eV and 6.9 at 7.9 eV.", "The mean index rises by 0.4668 from 656 to 486 nm, for an Abbe number of 4.1, which doesn't count, since the crystal absorbs at or near those wavelengths.", "Sunlight (AM1.5G) offers 12.7 mA/cm² above the band gap of 2.09 eV, of which a film 500 nm thick on a mirror, with no reflection at its front, absorbs 9.7 by direct transitions. With only the radiative loss of a perfect absorber with that gap, a film's efficiency would be 16.0%.", "In a magnet one shift for all transitions is crude, and those within an ion's own shell, which colour many such crystals, are missing. Its magnetic order, with its orbitals, has less symmetry than the given structure, and so adds to any difference between polarisations. Domains, or warmth, would average that part out. With Bi, spin–orbit coupling could lower the edge by anything from almost nothing to about 1.2 eV, and no value from this spectrum is corrected for that. If p, d or f levels of Bi and Os form a band edge, spin–orbit coupling mixes them, which can brighten a weak or forbidden transition, though not one that parity forbids.", "The order of its spins splits polarisations that the given structure makes alike, so the spread of the onsets is unsure, and the birefringence may owe something to that order.", "The remaining notes are on the crystal's structure and ground state.", "In its magnetic order, a distortion strains the crystal by up to 0.3% and shifts atoms by up to 0.02 Å, which is averaged out in the structure that is given.", "Without a U, the gap in r²SCAN of a compound with moments on an open d shell can be several times too narrow."]}, "run_times": {"this_property": ["HSE06 single point with band energies (20 atoms, 24 k-points, bands at 7 k-points, spin-polarised): 2.4 min on 16 vCPUs (Intel Xeon).", "r²SCAN single point with independent-particle optics (20 atoms, 150 k-points, 75-point k-mesh for the optics, 161 bands, k·p interpolation between the k-points, spin-polarised): 2.5 min on 16 vCPUs (Intel Xeon).", "r²SCAN single point with independent-particle optics (20 atoms, 150 k-points, 1 k-point for the optics, 36 empty bands, spin-polarised): 3.3 min on 16 vCPUs (Intel Xeon).", "Together these used 2.2 vCPU-hours."]}}